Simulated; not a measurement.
{"formula": "Na2CeTiS4", "space_group": "P2/m", "property": "electric field gradients and quadrupole couplings", "method": {"name": "r²SCAN", "program": "dft", "known_error": "In our tests on 74 crystals, none a known magnet or with a U, 83 quadrupole couplings lay typically 10% from the measured ones, but small ones can be far off, and in four salts with nearly degenerate d orbitals Fe's Mössbauer splittings were mostly 1.6 to 3 times too large."}, "notes": ["The gradients are for atoms at rest. Vzz is the tensor's principal value of largest size. A coupling is the size of eQVzz/h, for the isotope's tabulated quadrupole moment Q (Stone, IAEA, INDC(NDS)-0833, 2021). A site's number counts its element's sites in the structure's order.", "Spin–orbit coupling is left out, which can move the gradients at and beside Ce. In our tests it moved some heavy elements' by next to nothing, and Bi's in Bi₂Se₃ by over half.", "The gradients are those of the magnetic state, whose order, uneven filling of the orbitals or slight distortion can give a site a gradient or an asymmetry that the structure's symmetry forbids. Where it makes a site's atoms differ, the largest is given. An NQR line leaves out the hyperfine field of that order, which would split it.", "The remaining notes are on the crystal's structure and ground state.", "r²SCAN leaves the 4f electron of trivalent Ce at the Fermi level, which can make an insulator a metal. A partly filled 4f shell has several states in r²SCAN, and a calculation can end in one that is up to 0.1 eV per atom above the lowest.", "Without a U, r²SCAN can turn an insulating sulfide or selenide with moments into a metal, as r²SCAN did GaV₄S₈ in our tests, though most such metals had no gap in HSE06 either.", "r²SCAN can give a metal moments that are too large, or that the real one lacks, and can choose the wrong order."], "caution": "Some of these results are doubtful; see the notes after them.", "structure": {"cell": {"a": 6.735, "b": 3.908, "c": 6.995, "beta": 108.74}, "sites": [["Na", "1a", 0, 0, 0], ["Na", "1e", 0.5, 0.5, 0], ["Ce", "1f", 0, 0.5, 0.5], ["Ti", "1g", 0.5, 0, 0.5], ["S", "2m", 0.2696, 0, 0.7301], ["S", "2n", 0.2852, 0.5, 0.2847]], "relaxed_in": "r²SCAN", "starting_structure": "a calculated one from the Alexandria database"}, "values": {"sites": {"Na1": {"Vzz_1e21_V_per_m2": -0.24, "asymmetry": 0.41, "Vzz_axis": "at 21° to its shortest bond (to S)", "isotope": "23Na", "quadrupole_coupling_size_MHz": 0.595, "highest_NQR_line_MHz": 0.306}, "Na2": {"Vzz_1e21_V_per_m2": -0.35, "asymmetry": 0.83, "Vzz_axis": "at 41° to its shortest bond (to S)", "isotope": "23Na", "quadrupole_coupling_size_MHz": 0.89, "highest_NQR_line_MHz": 0.494}, "Ce": {"Vzz_1e21_V_per_m2": null}, "Ti": {"Vzz_1e21_V_per_m2": 5.77, "asymmetry": 0.55, "isotope": "49Ti", "quadrupole_coupling_size_MHz": 34.4, "highest_NQR_line_MHz": 7.15}, "S1": {"Vzz_1e21_V_per_m2": 4.26, "asymmetry": 0.26, "isotope": "33S", "quadrupole_coupling_size_MHz": 7.14, "highest_NQR_line_MHz": 3.61}, "S2": {"Vzz_1e21_V_per_m2": -4.32, "asymmetry": 0.34, "isotope": "33S", "quadrupole_coupling_size_MHz": 7.26, "highest_NQR_line_MHz": 3.7}}}, "ground_state": {"method": "r²SCAN", "program": "dft", "energy_above_hull_meV_per_atom": 73, "magnetic_order": "ferromagnetic", "kind_of_order_is_decided_in_this_method": false}, "notes_on_the_results": {"notes": ["In 10²¹ V/m², Vzz comes out as −5.81 (asymmetry 0.83) at Ce. That isn't given as a value, since the f shell may be partly filled, and this calculation can't be relied on for which of its orbitals are filled.", "At Ti, S1 and S2, a coarser mesh of k-points may change the gradient by up to a quarter, or by 0.04 × 10²¹ V/m² where it is small.", "Where the asymmetry is near 1, Vzz's sign and axis say little.", "The remaining notes are on the crystal's structure and ground state.", "The magnetic order is undecided, since the lowest states are too close to rank with confidence.", "Relaxing the crystal in its magnetic order failed or led to another order, so its structure is not its own minimum.", "A distortion to a lower symmetry strains the crystal by up to 0.4% and shifts atoms by up to 0.04 Å, which is averaged out in the structure that is given."]}, "run_times": {"this_property": ["r²SCAN single point with electric field gradients, with its SCF unconverged, 4 runs (16 atoms, spin-polarised): from 8.2 min (294 k-points) to 60 min (512 k-points) on 16 vCPUs (Intel Xeon), summing to 1.8 h.", "r²SCAN single point with electric field gradients, 2 runs (16 atoms, spin-polarised): 27 min (294 k-points) and 54 min (512 k-points) on 32 vCPUs (Intel Xeon).", "Together these used 72 vCPU-hours."]}}